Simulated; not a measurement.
{"formula": "C13H16N4O5", "space_group": "Cc", "property": "relaxed structure and formation energy", "method": {"name": "r²SCAN+rVV10", "program": "dft", "known_error": "On molecular and organic crystals with hydrogen in our tests, none with a Hubbard U, it put 14 formation energies 0.1 eV per atom below their measured enthalpies, and made volumes 5% too small, on average. Its competing phases and elements may have used any of our builds. Put on one zero, their energies agreed within 0.13 meV per atom in nine of ten, but about one magnetic run in fifty ended in another state."}, "notes": ["The hull is built from a list of measured and predicted phases of these elements, in the same method. Most of those were relaxed by a learned potential and then loosely by DFT, which in a few left the potential's cell as it was.", "The formation energy leaves out zero-point energy, which matters with so much hydrogen, and in our tests those of compounds rich in N–H bonds lay 0.06 to 0.19 eV per atom below their measured enthalpies.", "The cohesive energy is relative to free atoms, and not to free molecules.", "An organic compound can lie far above the hull and still keep, since its bonds change only over high barriers.", "The groups are judged by their atoms' distances, and leave out bonds to metals.", "A label such as C1 counts that element's sites, in the structure's order.", "The formation energy is relative to graphite, H₂ molecules, O₂ molecules and N₂ molecules.", "Our list of phases has no other structure of this formula, so none was compared.", "In a crystal of molecules, the gap in r²SCAN+rVV10 was typically 35 to 45% narrower than by G₀W₀ in our tests."], "values": {"formation_energy_eV_per_atom": -0.362, "energy_above_hull_meV_per_atom": 166, "cohesive_energy_eV_per_atom": 4.86, "band_gap_eV": 3.15, "gap_is_direct": true, "least_direct_gap_eV": 3.15, "density_g_per_cm3": 1.61, "volume_Å3_per_atom": 8.39, "magnetic_order": "none", "covalent_groups_of_non_metals_per_formula_unit": {"C7H8N4O2": 1, "C6H6O2": 1, "H2O": 1}, "dimensions_of_bonding": 0, "is_polar": true, "nearest_neighbours_Å": {"H–O": 0.97, "H–N": 1.02, "C–H": 1.08, "C–O": 1.23, "C–N": 1.33}, "neighbours": {"C1 and C7": "3 H at 1.08 to 1.09 Å and 1 N at 1.46 Å", "C2, C4, C5 and C6": "1 H at 1.08 Å and 2 C at 1.39 to 1.40 Å (C–C–C 119 to 122°)", "C3 and C8": "1 O at 1.35 Å and 2 C at 1.39 to 1.40 Å", "C9": "1 H at 1.08 Å and 2 N at 1.33 and 1.34 Å (N–C–N 113°)", "C10": "2 N at 1.35 and 1.36 Å and 1 C at 1.38 Å", "C11": "1 O at 1.23 Å and 2 N at 1.37 and 1.39 Å", "C12": "1 N at 1.38 Å and 2 C at 1.38 and 1.42 Å", "C13": "1 O at 1.24 Å, 1 N at 1.40 Å and 1 C at 1.42 Å", "H1 and H12": "1 O at 0.99 Å, facing 1 O at 1.66 to 1.68 Å (O–H···O 163 to 171°)", "H2, H4, H5, H6, H7, H8, H9, H10, H11, H15 and H16": "1 C at 1.08 to 1.09 Å", "H3": "1 O at 0.98 Å, facing 1 N at 1.87 Å (O–H···N 170°)", "H13": "1 N at 1.02 Å, facing 1 O at 2.02 Å (N–H···O 133°)", "H14": "1 O at 0.97 Å, facing 1 O at 1.82 Å (O–H···O 158°)", "O1 and O3": "1 C at 1.23 to 1.24 Å", "O2 and O5": "1 H at 0.99 Å and 1 C at 1.35 Å", "O4": "2 H at 0.97 and 0.98 Å (108° apart)", "N1": "2 C at 1.33 and 1.35 Å (104° apart)", "N2 and N4": "3 C at 1.36 to 1.46 Å", "N3": "1 H at 1.02 Å and 2 C at 1.34 and 1.38 Å (C–N–C 107°)"}, "lowest_mixture_of_other_formulas": [{"formula": "C", "share_of_atoms": 0.303}, {"formula": "NH4CH2O2N", "space_group": "Ibam", "share_of_atoms": 0.289, "formation_energy_eV_per_atom": -0.731, "structure_is_from": "the Materials Project"}, {"formula": "(NH4)2CO3·H2O", "space_group": "Pnma", "share_of_atoms": 0.224, "formation_energy_eV_per_atom": -0.855, "structure_is_from": "OQMD"}, {"formula": "NH3·H2O", "space_group": "Pbca", "share_of_atoms": 0.184, "formation_energy_eV_per_atom": -0.675}], "energy_above_that_mixture_meV_per_atom": 166}, "structure": {"cell": {"a": 10.885, "b": 8.611, "c": 14.327, "beta": 108.21}, "sites": [["C", "4a", 0, 0.0198, 0], ["C", "4a", 0.037, 0.241, 0.2268], ["C", "4a", 0.0529, 0.3587, 0.2967], ["C", "4a", 0.1124, 0.1083, 0.2522], ["C", "4a", 0.1416, 0.3426, 0.3902], ["C", "4a", 0.2016, 0.0888, 0.345], ["C", "4a", 0.2042, 0.2636, 0.7186], ["C", "4a", 0.2156, 0.2073, 0.4142], ["C", "4a", 0.2547, 0.3086, 0.0889], ["C", "4a", 0.282, 0.4704, 0.2052], ["C", "4a", 0.3533, 0.3971, 0.8569], ["C", "4a", 0.3648, 0.348, 0.2431], ["C", "4a", 0.4436, 0.3422, 0.3425], ["H", "4a", 0.0007, 0.4323, 0.8226], ["H", "4a", 0.0285, 0.1373, 0.0244], ["H", "4a", 0.0428, 0.4843, 0.5572], ["H", "4a", 0.0851, 0.0545, 0.5135], ["H", "4a", 0.1012, 0.0174, 0.1979], ["H", "4a", 0.1373, 0.2362, 0.759], ["H", "4a", 0.1549, 0.4335, 0.4449], ["H", "4a", 0.1525, 0.2864, 0.6418], ["H", "4a", 0.2209, 0.254, 0.0176], ["H", "4a", 0.2595, -0.0158, 0.3638], ["H", "4a", 0.2712, 0.1671, 0.7246], ["H", "4a", 0.353, 0.1012, 0.5128], ["H", "4a", 0.3926, 0.1437, 0.1649], ["H", "4a", 0.4384, 0.1318, -0.008], ["H", "4a", 0.4362, 0.4739, 0.0385], ["H", "4a", 0.4663, 0.2452, 0.6549], ["O", "4a", 0.0188, 0.2635, 0.8836], ["O", "4a", 0.2993, 0.1965, 0.5062], ["O", "4a", 0.3523, 0.2825, 0.9077], ["O", "4a", 0.4524, 0.0501, 0.0412], ["O", "4a", 0.4788, 0.0124, 0.7702], ["N", "4a", 0.2128, 0.4458, 0.1099], ["N", "4a", 0.2772, 0.4026, 0.7604], ["N", "4a", 0.3454, 0.2459, 0.1657], ["N", "4a", 0.4291, 0.474, 0.3951]], "relaxed_in": "r²SCAN+rVV10", "before_relaxation": {"source": "a measured one from the Crystallography Open Database", "space_group": "Cc", "cell": {"a": 11.073, "b": 8.725, "c": 14.62, "beta": 109.07}, "sites": [["C", "4a", 0, 0.0173, 0], ["C", "4a", 0.0378, 0.2484, 0.2302], ["C", "4a", 0.055, 0.363, 0.3003], ["C", "4a", 0.1104, 0.1153, 0.2548], ["C", "4a", 0.1429, 0.3443, 0.393], ["C", "4a", 0.1989, 0.0935, 0.3472], ["C", "4a", 0.2067, 0.2626, 0.7186], ["C", "4a", 0.2139, 0.2089, 0.4161], ["C", "4a", 0.2554, 0.3135, 0.0936], ["C", "4a", 0.2834, 0.4737, 0.2078], ["C", "4a", 0.3524, 0.395, 0.8576], ["C", "4a", 0.3646, 0.3523, 0.2462], ["C", "4a", 0.4435, 0.3471, 0.3449], ["H", "4a", 0.0071, 0.445, 0.8186], ["H", "4a", 0.0235, 0.1194, 0.0235], ["H", "4a", 0.0271, 0.474, 0.5606], ["H", "4a", 0.0757, 0.0434, 0.5108], ["H", "4a", 0.0997, 0.0387, 0.2086], ["H", "4a", 0.139, 0.2463, 0.745], ["H", "4a", 0.1541, 0.4213, 0.4391], ["H", "4a", 0.1712, 0.2759, 0.6498], ["H", "4a", 0.2252, 0.267, 0.0331], ["H", "4a", 0.2468, 0.0039, 0.3623], ["H", "4a", 0.2627, 0.1754, 0.7325], ["H", "4a", 0.3411, 0.116, 0.5156], ["H", "4a", 0.3831, 0.162, 0.1666], ["H", "4a", 0.4351, 0.128, 0.0046], ["H", "4a", 0.4475, 0.4725, 0.0337], ["H", "4a", 0.4792, 0.239, 0.6685], ["O", "4a", 0.0177, 0.2565, 0.8857], ["O", "4a", 0.2968, 0.1962, 0.5082], ["O", "4a", 0.3503, 0.2832, 0.9082], ["O", "4a", 0.4492, 0.053, 0.0431], ["O", "4a", 0.482, 0.0076, 0.7745], ["N", "4a", 0.2145, 0.4502, 0.1133], ["N", "4a", 0.279, 0.4003, 0.7621], ["N", "4a", 0.3447, 0.2502, 0.17], ["N", "4a", 0.4288, 0.4774, 0.3963]]}}, "measured": ["Measured at 100 K: a = 11.073 Å, b = 8.725 Å, c = 14.620 Å and β = 109.07° (Sarma and Saikia, CrystEngComm, 2014; COD 7215947). The relaxed volume is 4.4% smaller. In the measured cell, the relaxed fractional coordinates put every atom but H within 0.07 Å of its measured place, and every H within 0.27 Å. A measured place of H is often rough, above all where it was found with X-rays, which hardly see H and put it too near the atom that it is bonded to."], "notes_on_the_results": {"notes": ["DFT reaches this structure both by itself and after a learned potential has taken the relaxation's first steps. No distortion of lower symmetry was looked for, except any that an order of spins or orbitals brings, so the crystal may be unstable against one.", "The strongest bonds, judged by their lengths, form separate C₇H₈O₂N₄, C₆H₆O₂ and H₂O groups, and the shortest contact between those is H–O at 1.66 Å. Between atoms other than H it is O–O at 2.64 Å.", "No moments survive from a start with parallel spins.", "The band gap is direct, at Γ. The conduction bands are as low at the zone-boundary point k = (0.5, 0.5, 0), to within 0.01 eV. Here k is in the reciprocal axes of the conventional cell."]}, "run_times": {"relaxation_and_ground_state": ["The learned potential PET-MAD, first guess at the structure, which DFT may not use (76 atoms): 47 s on 4 vCPUs (AMD EPYC).", "r²SCAN+rVV10 single point, 2 runs (76 atoms, 16 k-points, spin-polarised): 28 to 32 s each on 16 vCPUs (Intel Xeon).", "r²SCAN+rVV10 relaxation, 4 runs (76 atoms): from 18 s (16 k-points, 2 steps) to 52 s (72 k-points, 2 steps) on 16 vCPUs (Intel Xeon), summing to 2.6 min.", "r²SCAN+rVV10 single point with band energies, 2 runs (76 atoms, 16 k-points): 24 s (bands at 31 k-points) and 73 s (bands at 55 k-points) on 16 vCPUs (Intel Xeon).", "Together these used 86 vCPU-minutes."]}}